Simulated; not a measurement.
{"series": "Crystals of Ni3 with 2 ligands bound by 2 O, 3 ligands bound by 2 O to 2 metal atoms, 1 ligand bound by 2 O to 3 metal atoms", "what_changes": "the ligands, or the crystal's form", "about": "These values are gathered from the members' own records, and the series may have further members that aren't given here. A pair of members is compared in the methods that have both. The methods disagree on it if two put it in opposite orders, each by more than any stated margin, and it's otherwise too close to tell if one is within that margin. Signs are counted likewise. A percentage is null where the mean size is within the margin. Agreement between methods doesn't show that they're right.", "quantities": [{"quantity": "the static energy of sublimation, in kJ/mol", "methods_and_checks": ["Plane-wave PAW DFT in VASP 6.6.1, at 520 eV, without spin–orbit coupling. rev-vdW-DF2 relaxed the crystal, with its cell and in its starting symmetry unless a mode at Γ proved clearly unstable, and the free molecule. r²SCAN-D4, r²SCAN+rVV10 and, in all but the dearest crystals, PBE0-D4 are single points on those structures. The compound is taken to stay this crystal and to evaporate whole: melting, other crystal forms, the loss of a ligand and decomposition weren't calculated, so a value doesn't show that it can be sublimed. In a check against measurements, rev-vdW-DF2 met our marks for enthalpies and temperatures, but missed our mark for changes between like compounds. They're mostly halides, carbonyls, cyclopentadienyls and β-diketonates, with no amide or alkoxide. Some vibrations, single points and gases' shapes were redone after its first scores. On 69 measured crystals the enthalpy's mean error was 13% in rev-vdW-DF2, 13% in r²SCAN-D4, 19% in r²SCAN+rVV10 and 11% in PBE0-D4, with biases of +8%, +3%, +17% and +3%. Part of that is the measurements', as two of one compound differ by 13% on average, in the 39 that have several. In rev-vdW-DF2 the change between 92 like pairs was off by 14 kJ/mol (81% of its mean size), with the right sign in 40 of the 53 changes of 10 kJ/mol or more. On 29, the kelvins at which a measured pressure is reached were off by 8%, 12%, 8% and 12%, in that order of methods, and the pressures by a mean 1.0, 1.6, 1.0 and 1.7 powers of ten. For the 16 metal-organics, hypothetical packings included, log10 of the calculated pressure over the measured one averaged +1.2, +1.9, +0.1 and +2.4, and 9 M(acac)3's entropies of sublimation were 12 to 20% too high, which r²SCAN+rVV10's high enthalpies offset. Hypothetical packings were off by 24% in 25 enthalpies and 15% in 6 temperatures, in rev-vdW-DF2. The worst temperature, ZrBr4's, was off by -44%."], "members": [{"member": "Ni3(hfac)6 (hfac is FC(F)(F)C(=O)C=C([O-])C(F)(F)F) in P2_1/c, COD 4306499", "note": "The crystal wasn't fully relaxed, and has a force of 0.02 eV/Å.", "rev-vdW-DF2": 164.7, "r²SCAN-D4": 164.6, "r²SCAN+rVV10": 212.2}, {"member": "Ni3(hfac)6 (hfac is FC(F)(F)C(=O)C=C([O-])C(F)(F)F) in P2_1/c, COD 4306500", "rev-vdW-DF2": 174.0, "r²SCAN-D4": 175.9, "r²SCAN+rVV10": 226.9}], "agreement": {"margin": 2.0, "all methods": {"on_each_member's_sign": {"agree": 2, "disagree": 0}, "on_each_pair's_order": {"agree": 1, "disagree": 0}}, "r²SCAN-D4 against rev-vdW-DF2": {"on_each_member's_sign": {"agree": 2, "disagree": 0}, "on_each_pair's_order": {"agree": 1, "disagree": 0}, "mean_difference": 0.9, "mean_absolute_difference_as_percent_of_the_mean_size": 0.6, "mean_absolute_difference_in_changes_between_members_as_percent_of_their_mean_size": 21.5}, "r²SCAN+rVV10 against rev-vdW-DF2": {"on_each_member's_sign": {"agree": 2, "disagree": 0}, "on_each_pair's_order": {"agree": 1, "disagree": 0}, "mean_difference": 50.2, "mean_absolute_difference_as_percent_of_the_mean_size": 29.6, "mean_absolute_difference_in_changes_between_members_as_percent_of_their_mean_size": 58.1}}}]}